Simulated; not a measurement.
{"material": "amorphous GeO₂ on InAs", "family": "amorphous insulators on silicon, germanium and other cubic channels", "design": {"channel": "InAs", "host": "Ge", "guest": null, "share": 0.4, "nitrogen": 0}, "what": "one periodic stack of amorphous GeO₂ and InAs(001), with two interfaces", "formula": "In48As40Ge57O126", "method": "A stack is periodic, with two abrupt interfaces on InAs(001), and has no native oxide, interlayer, hydrogen or fixed charge. Both of the channel's faces end in In. The insulator has just enough extra anions to take the electrons of the faces' cut bonds. The insulator was melted and quenched between the faces by the learned potential PET-MAD, with every mass set to 25 u, under restraints that keep the channel whole, its back bonds free of anions, the anions apart and the film unpolarised. Then r²SCAN relaxed it for up to about eight steps at one k-point, with the channel's inner planes held, and lined up the two sides by the potentials at their atoms. The insulator's edges are medians over 6 cells of the glass alone, which PET-MAD quenched and r²SCAN relaxed. They are from PBE0 with 1/ε∞ of exact exchange, in one snapshot of PET-MAD's zero-point and 300 K vibrations. The channel's edges are HSE06's at r²SCAN's lattice, with the valence edge raised as spin–orbit coupling raises r²SCAN's. The code is our DFT code, but for the channel's lattice and spin–orbit shift and the glass's ε∞, which are VASP's.", "check_against_measurements": {"summary": "This method failed its check, against internal photoemission from one group on 12 channels and photoemission from seven groups on silicon. Between channels, a change in the insulator's conduction edge over the channel's valence edge was 0.68 eV off (root mean square), where 0.5 was allowed and predicting no change gives 0.70. A change of insulator was 0.69 eV off for electrons, against 0.64, and 0.87 for holes, against 0.92. Without silica, both were about twice as far off as predicting no change. Against internal photoemission, the conduction edges of insulators other than silica lay 0.5 eV too low on silicon, on average, and 0.5 eV too high on germanium. Barriers for holes were 0.7 eV too high on average, and Al₂O₃'s and HfO₂'s on silicon 0.9 to 2.3 eV too high. Nine of the alloy channels weren't compared, SiGe among them. The channel's gap, which the barrier for electrons subtracts, is unchecked, as are the density, the permittivity and the bonds.", "properties": {}}, "caveats": ["The potential feels no long-range field, and it sets where the ions near the interface end up, and so the interface's dipole. Melting eight pairs again in r²SCAN moved their mean barriers by up to 0.7 eV, and the standard errors leave that out.", "A stack has a gap if r²SCAN gives it over 0.3 eV at its one k-point. The others are averaged in, and the mean is unsound if they are the majority.", "By our own rule, a cell is partly crystallised if its cations' strongest Bragg peak is over half a perfect crystal's. Glassy ones have 0.15 to 0.4 of it, and some lie between.", "The hybrid's gaps of these glasses can miss those of real films by about 2 eV either way. Silica's is 9.9 eV against a measured 8.9 (Afanas'ev and Stesmans, 2000)."], "this_stack": {"electron_barrier_ev": 1.417, "hole_barrier_ev": 4.992, "r2scan_gap_at_one_k_point_ev": 0.819}, "mean_of_all_stacks": {"electron_barrier_ev": 2.138, "hole_barrier_ev": 4.271, "percent_with_a_gap": 90.0}, "partly_crystallised": false, "strongest_bragg_peak_of_the_cations": 0.211, "mean_atom_of_the_channel_faces": {"bonds_to_insulator_anions": 2.5, "bonds_to_insulator_cations": 0.062, "bonds_along_the_face": 0.0, "share_with_under_four_bonds": 0.062}, "largest_force_left_ev_angstrom": 0.104, "quench_ps": 14.7, "structure_from_learned_potential": {"lattice_angstrom": [[12.219, 0.0, 0.0], [0.0, 12.219, 0.0], [0.0, 0.0, 35.052]], "sites_fractional": [["In", 0.9888, 0.9952, 0.4426], ["In", 0.2654, 0.2832, 0.4331], ["In", 0.0117, 0.5282, 0.4423], ["In", 0.2444, 0.772, 0.4349], ["In", 0.4781, 0.9935, 0.4398], ["In", 0.7373, 0.2181, 0.4241], ["In", 0.4919, 0.4918, 0.4438], ["In", 0.7947, 0.8065, 0.4381], ["As", 0.125, 0.3954, 0.392], ["As", 0.3768, 0.1348, 0.3942], ["As", 0.1259, 0.8944, 0.3901], ["As", 0.3773, 0.6291, 0.3976], ["As", 0.6218, 0.3808, 0.3944], ["As", 0.8866, 0.1118, 0.3886], ["As", 0.6255, 0.8825, 0.3965], ["As", 0.8745, 0.6335, 0.3941], ["In", 0.0085, 0.2571, 0.3495], ["In", 0.2556, 0.0079, 0.3482], ["In", 0.0047, 0.7536, 0.3507], ["In", 0.2565, 0.509, 0.3491], ["In", 0.5028, 0.2544, 0.349], ["In", 0.7468, 0.996, 0.3477], ["In", 0.504, 0.7495, 0.3517], ["In", 0.7543, 0.5063, 0.3505], ["As", 0.125, 0.125, 0.305], ["As", 0.375, 0.375, 0.305], ["As", 0.125, 0.625, 0.305], ["As", 0.375, 0.875, 0.305], ["As", 0.625, 0.125, 0.305], ["As", 0.875, 0.375, 0.305], ["As", 0.625, 0.625, 0.305], ["As", 0.875, 0.875, 0.305], ["In", 0.0, 0.0, 0.2614], ["In", 0.25, 0.25, 0.2614], ["In", 0.0, 0.5, 0.2614], ["In", 0.25, 0.75, 0.2614], ["In", 0.5, 0.0, 0.2614], ["In", 0.75, 0.25, 0.2614], ["In", 0.5, 0.5, 0.2614], ["In", 0.75, 0.75, 0.2614], ["As", 0.125, 0.375, 0.2179], ["As", 0.375, 0.125, 0.2179], ["As", 0.125, 0.875, 0.2179], ["As", 0.375, 0.625, 0.2179], ["As", 0.625, 0.375, 0.2179], ["As", 0.875, 0.125, 0.2179], ["As", 0.625, 0.875, 0.2179], ["As", 0.875, 0.625, 0.2179], ["In", 0.0, 0.25, 0.1743], ["In", 0.25, 0.0, 0.1743], ["In", 0.0, 0.75, 0.1743], ["In", 0.25, 0.5, 0.1743], ["In", 0.5, 0.25, 0.1743], ["In", 0.75, 0.0, 0.1743], ["In", 0.5, 0.75, 0.1743], ["In", 0.75, 0.5, 0.1743], ["As", 0.125, 0.125, 0.1307], ["As", 0.375, 0.375, 0.1307], ["As", 0.125, 0.625, 0.1307], ["As", 0.375, 0.875, 0.1307], ["As", 0.625, 0.125, 0.1307], ["As", 0.875, 0.375, 0.1307], ["As", 0.625, 0.625, 0.1307], ["As", 0.875, 0.875, 0.1307], ["In", 0.0026, 0.9956, 0.0888], ["In", 0.2601, 0.2426, 0.0853], ["In", 0.0057, 0.4931, 0.085], ["In", 0.2479, 0.7509, 0.0912], ["In", 0.4944, 0.0098, 0.0863], ["In", 0.7545, 0.2452, 0.0877], ["In", 0.4981, 0.5011, 0.0899], ["In", 0.7572, 0.7491, 0.0852], ["As", 0.1462, 0.3776, 0.0395], ["As", 0.3925, 0.1394, 0.0382], ["As", 0.1211, 0.8625, 0.0487], ["As", 0.379, 0.6348, 0.0496], ["As", 0.6161, 0.3711, 0.0491], ["As", 0.8918, 0.1297, 0.0464], ["As", 0.6386, 0.8969, 0.0433], ["As", 0.887, 0.6236, 0.0421], ["In", 0.0228, 0.2445, 0.9996], ["In", 0.2559, 0.9931, 0.014], ["In", 0.0267, 0.7358, 0.9954], ["In", 0.2539, 0.5358, 0.0006], ["In", 0.5301, 0.3261, 0.9829], ["In", 0.7497, 0.0439, 0.9992], ["In", 0.5014, 0.7676, 0.0106], ["In", 0.7357, 0.5086, 0.0095], ["O", 0.2296, 0.3284, 0.8228], ["Ge", 0.1934, 0.7481, 0.5958], ["O", 0.0235, 0.2865, 0.787], ["O", 0.6963, 0.7188, 0.7057], ["O", 0.4383, 0.4805, 0.9685], ["O", 0.0686, 0.0294, 0.4916], ["Ge", 0.0872, 0.3513, 0.6636], ["O", 0.694, 0.1281, 0.536], ["O", 0.3609, 0.383, 0.8882], ["O", 0.868, 0.7236, 0.8257], ["Ge", 0.3353, 0.4153, 0.5205], ["O", 0.7866, 0.4597, 0.8679], ["O", 0.8256, 0.0695, 0.6862], ["Ge", 0.3359, 0.3242, 0.6725], ["Ge", 0.3968, 0.0008, 0.7511], ["Ge", 0.0186, 0.5734, 0.6114], ["O", 0.4842, 0.9164, 0.913], ["O", 0.8638, 0.3428, 0.6231], ["Ge", 0.1851, 0.6346, 0.8178], ["Ge", 0.6533, 0.6577, 0.748], ["O", 0.0855, 0.8725, 0.9589], ["O", 0.1824, 0.0306, 0.6458], ["Ge", 0.1268, 0.2317, 0.8153], ["Ge", 0.134, 0.0477, 0.7538], ["O", 0.9728, 0.8194, 0.4474], ["Ge", 0.8201, 0.4283, 0.5859], ["Ge", 0.0376, 0.7493, 0.4863], ["O", 0.0559, 0.7464, 0.8876], ["Ge", 0.9848, 0.8116, 0.6435], ["Ge", 0.8545, 0.0279, 0.64], ["O", 0.5354, 0.6416, 0.5699], ["O", 0.3812, 0.1455, 0.5865], ["O", 0.2816, 0.7882, 0.5617], ["Ge", 0.2215, 0.1013, 0.6858], ["Ge", 0.9562, 0.8627, 0.7363], ["Ge", 0.7765, 0.2957, 0.9586], ["O", 0.1385, 0.2425, 0.6353], ["O", 0.3524, 0.8971, 0.4633], ["O", 0.6968, 0.4863, 0.602], ["O", 0.4624, 0.3683, 0.6908], ["O", 0.8007, 0.3427, 0.7626], ["O", 0.3463, 0.5534, 0.5324], ["Ge", 0.0352, 0.0986, 0.5323], ["Ge", 0.9146, 0.7432, 0.873], ["O", 0.4328, 0.1705, 0.8652], ["O", 0.3549, 0.3482, 0.6241], ["O", 0.5461, 0.5619, 0.4926], ["O", 0.8227, 0.2676, 0.9125], ["Ge", 0.0487, 0.0314, 0.949], ["Ge", 0.2409, 0.4138, 0.8633], ["O", 0.0083, 0.8643, 0.69], ["O", 0.4508, 0.7104, 0.9508], ["O", 0.2736, 0.7014, 0.6344], ["Ge", 0.8349, 0.4738, 0.746], ["Ge", 0.5283, 0.5827, 0.9527], ["Ge", 0.6687, 0.6188, 0.5842], ["O", 0.469, 0.7832, 0.844], ["O", 0.7299, 0.0772, 0.6144], ["O", 0.8058, 0.4636, 0.697], ["Ge", 0.3863, 0.8361, 0.9359], ["O", 0.6128, 0.6268, 0.9905], ["O", 0.2038, 0.3793, 0.534], ["O", 0.8237, 0.6588, 0.9], ["O", 0.4649, 0.2315, 0.9425], ["Ge", 0.7676, 0.3188, 0.8704], ["O", 0.9532, 0.6729, 0.6408], ["O", 0.5748, 0.2589, 0.6065], ["O", 0.9687, 0.3109, 0.6899], ["O", 0.9701, 0.8167, 0.5272], ["Ge", 0.9434, 0.6441, 0.7914], ["Ge", 0.7644, 0.3587, 0.5001], ["O", 0.88, 0.1259, 0.766], ["O", 0.0134, 0.4154, 0.4848], ["Ge", 0.4358, 0.2774, 0.5914], ["O", 0.1209, 0.6549, 0.4567], ["O", 0.1476, 0.6357, 0.9752], ["O", 0.4295, 0.7605, 0.5096], ["Ge", 0.4903, 0.4296, 0.7348], ["O", 0.2631, 0.0067, 0.7272], ["O", 0.8688, 0.8905, 0.63], ["O", 0.1029, 0.9932, 0.9032], ["O", 0.2541, 0.5495, 0.85], ["Ge", 0.7163, 0.5774, 0.8816], ["O", 0.6117, 0.1414, 0.8106], ["Ge", 0.6822, 0.0166, 0.566], ["O", 0.9608, 0.1119, 0.6272], ["Ge", 0.6201, 0.934, 0.8987], ["O", 0.2519, 0.1891, 0.9146], ["O", 0.1711, 0.2293, 0.4758], ["Ge", 0.3689, 0.7933, 0.8089], ["Ge", 0.8361, 0.3422, 0.6712], ["O", 0.6185, 0.1152, 0.4541], ["Ge", 0.1295, 0.8505, 0.9111], ["O", 0.5441, 0.9892, 0.5753], ["O", 0.2376, 0.7669, 0.8264], ["O", 0.1803, 0.8144, 0.4927], ["O", 0.8253, 0.2634, 0.4712], ["O", 0.9547, 0.5122, 0.7701], ["Ge", 0.5731, 0.1671, 0.8576], ["O", 0.3661, 0.3906, 0.4709], ["O", 0.6832, 0.4081, 0.9614], ["O", 0.9352, 0.5095, 0.5786], ["O", 0.1843, 0.1156, 0.7931], ["O", 0.7161, 0.2579, 0.6733], ["Ge", 0.4307, 0.0539, 0.5522], ["O", 0.4982, 0.6896, 0.6637], ["O", 0.3256, 0.9766, 0.5361], ["O", 0.0469, 0.6229, 0.8262], ["Ge", 0.3805, 0.2471, 0.904], ["O", 0.3608, 0.4822, 0.7465], ["O", 0.2701, 0.8204, 0.9078], ["O", 0.7037, 0.9199, 0.9407], ["O", 0.6264, 0.2955, 0.8697], ["O", 0.1316, 0.0774, 0.5701], ["Ge", 0.7925, 0.0573, 0.7345], ["Ge", 0.0997, 0.3211, 0.5043], ["Ge", 0.3112, 0.8464, 0.5144], ["O", 0.0729, 0.1844, 0.8582], ["O", 0.097, 0.8429, 0.615], ["O", 0.4354, 0.3456, 0.5483], ["Ge", 0.8013, 0.6231, 0.503], ["O", 0.7669, 0.5878, 0.7669], ["O", 0.1191, 0.6313, 0.5832], ["O", 0.1056, 0.1325, 0.7144], ["O", 0.0679, 0.4798, 0.6447], ["O", 0.9428, 0.6299, 0.4919], ["Ge", 0.466, 0.6312, 0.5254], ["O", 0.336, 0.1826, 0.6845], ["Ge", 0.3225, 0.6205, 0.7462], ["O", 0.4958, 0.9397, 0.723], ["O", 0.7695, 0.4934, 0.4838], ["Ge", 0.6395, 0.1797, 0.6408], ["O", 0.9137, 0.0364, 0.5493], ["O", 0.1174, 0.0782, 0.9902], ["Ge", 0.6052, 0.7546, 0.8308], ["O", 0.5405, 0.0984, 0.6633], ["O", 0.883, 0.3408, 0.9873], ["O", 0.6005, 0.5658, 0.9107], ["O", 0.5678, 0.5494, 0.7348], ["O", 0.6692, 0.8457, 0.8629], ["O", 0.8386, 0.2473, 0.8353], ["O", 0.6222, 0.3155, 0.4976], ["O", 0.3921, 0.8969, 0.6572], ["O", 0.7753, 0.6322, 0.5519], ["O", 0.8001, 0.3434, 0.5478], ["O", 0.195, 0.6115, 0.7686], ["Ge", 0.5673, 0.1848, 0.7659], ["O", 0.4329, 0.1357, 0.76], ["O", 0.6294, 0.8893, 0.6592], ["Ge", 0.1209, 0.235, 0.9016], ["O", 0.8315, 0.9551, 0.4758], ["O", 0.6394, 0.0692, 0.8856], ["O", 0.5546, 0.3284, 0.7632], ["O", 0.7023, 0.7036, 0.6229], ["O", 0.6597, 0.1108, 0.737], ["O", 0.3123, 0.7148, 0.7091], ["O", 0.6523, 0.6236, 0.8401], ["O", 0.3682, 0.8842, 0.9825], ["O", 0.4097, 0.6883, 0.7784], ["O", 0.1315, 0.379, 0.8948], ["O", 0.6228, 0.7636, 0.7808], ["O", 0.4753, 0.12, 0.51], ["O", 0.7518, 0.8999, 0.553], ["O", 0.0184, 0.24, 0.5348], ["O", 0.8816, 0.8745, 0.8909], ["Ge", 0.3697, 0.7534, 0.6648], ["Ge", 0.5137, 0.9607, 0.6733], ["Ge", 0.6304, 0.745, 0.6623], ["O", 0.0332, 0.1873, 0.9378], ["O", 0.825, 0.919, 0.744], ["Ge", 0.8711, 0.9205, 0.5226], ["Ge", 0.8844, 0.2539, 0.7885], ["O", 0.873, 0.7813, 0.9716], ["O", 0.0532, 0.9371, 0.7642], ["O", 0.73, 0.7304, 0.4841], ["O", 0.2103, 0.3728, 0.6902], ["Ge", 0.8458, 0.8812, 0.9391], ["O", 0.9018, 0.0097, 0.9561], ["Ge", 0.6055, 0.1738, 0.4995], ["O", 0.3677, 0.9284, 0.7921], ["O", 0.9628, 0.7295, 0.7522], ["O", 0.6924, 0.1891, 0.9763], ["Ge", 0.0998, 0.1143, 0.6156]]}, "structure_after_r2scan": {"lattice_angstrom": [[12.219, 0.0, 0.0], [0.0, 12.219, 0.0], [0.0, 0.0, 35.052]], "sites_fractional": [["In", 0.981, 0.9912, 0.4407], ["In", 0.2592, 0.2775, 0.4323], ["In", 0.0054, 0.5224, 0.442], ["In", 0.235, 0.766, 0.4312], ["In", 0.471, 0.9898, 0.4368], ["In", 0.7299, 0.2135, 0.4224], ["In", 0.4895, 0.4831, 0.444], ["In", 0.7849, 0.8026, 0.4355], ["As", 0.1219, 0.3935, 0.3918], ["As", 0.3714, 0.1329, 0.393], ["As", 0.1187, 0.8931, 0.3882], ["As", 0.3751, 0.6245, 0.398], ["As", 0.6181, 0.3783, 0.3937], ["As", 0.8828, 0.1115, 0.3878], ["As", 0.6193, 0.8802, 0.3947], ["As", 0.8697, 0.6294, 0.3938], ["In", 0.0067, 0.2558, 0.3493], ["In", 0.2525, 0.0046, 0.3476], ["In", 0.9999, 0.7487, 0.3502], ["In", 0.2547, 0.5068, 0.349], ["In", 0.4999, 0.252, 0.3486], ["In", 0.7445, 0.9943, 0.3471], ["In", 0.4995, 0.7455, 0.3511], ["In", 0.752, 0.5035, 0.35], ["As", 0.125, 0.125, 0.305], ["As", 0.375, 0.375, 0.305], ["As", 0.125, 0.625, 0.305], ["As", 0.375, 0.875, 0.305], ["As", 0.625, 0.125, 0.305], ["As", 0.875, 0.375, 0.305], ["As", 0.625, 0.625, 0.305], ["As", 0.875, 0.875, 0.305], ["In", 0.0, 0.0, 0.2614], ["In", 0.25, 0.25, 0.2614], ["In", 0.0, 0.5, 0.2614], ["In", 0.25, 0.75, 0.2614], ["In", 0.5, 0.0, 0.2614], ["In", 0.75, 0.25, 0.2614], ["In", 0.5, 0.5, 0.2614], ["In", 0.75, 0.75, 0.2614], ["As", 0.125, 0.375, 0.2179], ["As", 0.375, 0.125, 0.2179], ["As", 0.125, 0.875, 0.2179], ["As", 0.375, 0.625, 0.2179], ["As", 0.625, 0.375, 0.2179], ["As", 0.875, 0.125, 0.2179], ["As", 0.625, 0.875, 0.2179], ["As", 0.875, 0.625, 0.2179], ["In", 0.0, 0.25, 0.1743], ["In", 0.25, 0.0, 0.1743], ["In", 0.0, 0.75, 0.1743], ["In", 0.25, 0.5, 0.1743], ["In", 0.5, 0.25, 0.1743], ["In", 0.75, 0.0, 0.1743], ["In", 0.5, 0.75, 0.1743], ["In", 0.75, 0.5, 0.1743], ["As", 0.125, 0.125, 0.1307], ["As", 0.375, 0.375, 0.1307], ["As", 0.125, 0.625, 0.1307], ["As", 0.375, 0.875, 0.1307], ["As", 0.625, 0.125, 0.1307], ["As", 0.875, 0.375, 0.1307], ["As", 0.625, 0.625, 0.1307], ["As", 0.875, 0.875, 0.1307], ["In", 0.0088, 0.989, 0.0887], ["In", 0.2642, 0.2376, 0.0856], ["In", 0.0049, 0.4915, 0.0861], ["In", 0.2522, 0.747, 0.0899], ["In", 0.4962, 0.0067, 0.0852], ["In", 0.7538, 0.2459, 0.0877], ["In", 0.5012, 0.4963, 0.0884], ["In", 0.7553, 0.7492, 0.0853], ["As", 0.1396, 0.3677, 0.0407], ["As", 0.3913, 0.1341, 0.0363], ["As", 0.1199, 0.8533, 0.0461], ["As", 0.3794, 0.6267, 0.0459], ["As", 0.6173, 0.3649, 0.0455], ["As", 0.89, 0.1235, 0.0474], ["As", 0.6387, 0.8924, 0.0399], ["As", 0.8829, 0.6195, 0.0425], ["In", 0.0209, 0.2296, 0.0003], ["In", 0.2558, 0.9843, 0.0122], ["In", 0.0134, 0.7275, 0.9942], ["In", 0.2286, 0.5345, 0.0043], ["In", 0.54, 0.3169, 0.9775], ["In", 0.7527, 0.0428, 0.9983], ["In", 0.5049, 0.7579, 0.0066], ["In", 0.738, 0.5039, 0.0065], ["O", 0.2097, 0.3253, 0.8222], ["Ge", 0.1796, 0.7369, 0.5929], ["O", 0.0074, 0.2776, 0.7861], ["O", 0.6879, 0.7046, 0.702], ["O", 0.457, 0.4639, 0.96], ["O", 0.0529, 0.0255, 0.4913], ["Ge", 0.0739, 0.3352, 0.6632], ["O", 0.6793, 0.1278, 0.5338], ["O", 0.3461, 0.3705, 0.8871], ["O", 0.8647, 0.7298, 0.8183], ["Ge", 0.3297, 0.4063, 0.5199], ["O", 0.7743, 0.4403, 0.8572], ["O", 0.7789, 0.0394, 0.6817], ["Ge", 0.3242, 0.3081, 0.6729], ["Ge", 0.3859, 0.9907, 0.7516], ["Ge", 0.0038, 0.5653, 0.616], ["O", 0.4698, 0.8973, 0.9045], ["O", 0.84, 0.3272, 0.6197], ["Ge", 0.1691, 0.6226, 0.8176], ["Ge", 0.6468, 0.6453, 0.7447], ["O", 0.0707, 0.8574, 0.9551], ["O", 0.1688, 0.0197, 0.6448], ["Ge", 0.1101, 0.2259, 0.8155], ["Ge", 0.1202, 0.0431, 0.7537], ["O", 0.9609, 0.8162, 0.4449], ["Ge", 0.8004, 0.4223, 0.5847], ["Ge", 0.0269, 0.7476, 0.4838], ["O", 0.0544, 0.7435, 0.8794], ["Ge", 0.975, 0.8051, 0.644], ["Ge", 0.8366, 0.0108, 0.6374], ["O", 0.5159, 0.6404, 0.5684], ["O", 0.3643, 0.1432, 0.5837], ["O", 0.2387, 0.7789, 0.5526], ["Ge", 0.2125, 0.0831, 0.6854], ["Ge", 0.9427, 0.8602, 0.7354], ["Ge", 0.785, 0.2903, 0.9542], ["O", 0.1203, 0.2349, 0.6311], ["O", 0.3431, 0.8962, 0.4604], ["O", 0.6706, 0.4721, 0.5976], ["O", 0.447, 0.3523, 0.6937], ["O", 0.7902, 0.3404, 0.76], ["O", 0.3303, 0.5465, 0.5295], ["Ge", 0.0176, 0.0928, 0.5319], ["Ge", 0.9129, 0.7359, 0.8662], ["O", 0.4187, 0.1589, 0.8655], ["O", 0.3462, 0.3391, 0.6252], ["O", 0.5351, 0.5605, 0.4928], ["O", 0.8287, 0.2642, 0.907], ["Ge", 0.0372, 0.0148, 0.9478], ["Ge", 0.2236, 0.4036, 0.8646], ["O", 0.9879, 0.8749, 0.6883], ["O", 0.4522, 0.6983, 0.9469], ["O", 0.2863, 0.6937, 0.623], ["Ge", 0.8307, 0.4665, 0.7411], ["Ge", 0.5368, 0.5739, 0.9477], ["Ge", 0.6485, 0.6066, 0.5805], ["O", 0.4571, 0.7459, 0.8384], ["O", 0.7166, 0.0658, 0.611], ["O", 0.7959, 0.4527, 0.6927], ["Ge", 0.3803, 0.8201, 0.9329], ["O", 0.6185, 0.6217, 0.9857], ["O", 0.2023, 0.3595, 0.5338], ["O", 0.8354, 0.6345, 0.89], ["O", 0.4542, 0.2188, 0.9419], ["Ge", 0.7581, 0.3016, 0.8664], ["O", 0.9489, 0.6659, 0.6473], ["O", 0.5627, 0.245, 0.6068], ["O", 0.9525, 0.2938, 0.6874], ["O", 0.9576, 0.8147, 0.5247], ["Ge", 0.9315, 0.6383, 0.7853], ["Ge", 0.7559, 0.3578, 0.4969], ["O", 0.8708, 0.1256, 0.756], ["O", 0.0122, 0.4149, 0.4864], ["Ge", 0.4255, 0.2708, 0.5913], ["O", 0.1123, 0.6513, 0.4558], ["O", 0.1322, 0.627, 0.9726], ["O", 0.4097, 0.7573, 0.5081], ["Ge", 0.4805, 0.4187, 0.7363], ["O", 0.2506, 0.9939, 0.7281], ["O", 0.8595, 0.8757, 0.6252], ["O", 0.0962, 0.9827, 0.9017], ["O", 0.2339, 0.5401, 0.8513], ["Ge", 0.7194, 0.5627, 0.8743], ["O", 0.5893, 0.1239, 0.8113], ["Ge", 0.6673, 0.0126, 0.562], ["O", 0.9457, 0.098, 0.6318], ["Ge", 0.6085, 0.9148, 0.8948], ["O", 0.2375, 0.1779, 0.9138], ["O", 0.1568, 0.2214, 0.4727], ["Ge", 0.3579, 0.782, 0.8053], ["Ge", 0.8215, 0.3278, 0.6683], ["O", 0.6071, 0.1145, 0.4525], ["Ge", 0.1229, 0.84, 0.9083], ["O", 0.5293, 0.9872, 0.5717], ["O", 0.2272, 0.7541, 0.8227], ["O", 0.1634, 0.8242, 0.4856], ["O", 0.8183, 0.2608, 0.4693], ["O", 0.9531, 0.5081, 0.7621], ["Ge", 0.5589, 0.1515, 0.8591], ["O", 0.3626, 0.3805, 0.4708], ["O", 0.6928, 0.403, 0.9562], ["O", 0.908, 0.5149, 0.5851], ["O", 0.1706, 0.1126, 0.7922], ["O", 0.7038, 0.2423, 0.6726], ["Ge", 0.4156, 0.0529, 0.5493], ["O", 0.4844, 0.6749, 0.6668], ["O", 0.3122, 0.9701, 0.5354], ["O", 0.029, 0.6106, 0.8223], ["Ge", 0.3668, 0.2359, 0.9045], ["O", 0.3571, 0.479, 0.7496], ["O", 0.2615, 0.8032, 0.9059], ["O", 0.6892, 0.8907, 0.9357], ["O", 0.6177, 0.2775, 0.8709], ["O", 0.1096, 0.062, 0.5704], ["Ge", 0.7734, 0.0478, 0.7315], ["Ge", 0.0934, 0.3126, 0.5036], ["Ge", 0.2926, 0.8466, 0.5097], ["O", 0.056, 0.1747, 0.8575], ["O", 0.092, 0.8299, 0.6174], ["O", 0.4325, 0.3476, 0.55], ["Ge", 0.7888, 0.6185, 0.4996], ["O", 0.7682, 0.5843, 0.7622], ["O", 0.1034, 0.6172, 0.5862], ["O", 0.0966, 0.1223, 0.7128], ["O", 0.0534, 0.4669, 0.6474], ["O", 0.9312, 0.6274, 0.4903], ["Ge", 0.4476, 0.6285, 0.5236], ["O", 0.3258, 0.1649, 0.6818], ["Ge", 0.3032, 0.6107, 0.7427], ["O", 0.4844, 0.9297, 0.7232], ["O", 0.7592, 0.4904, 0.4783], ["Ge", 0.6277, 0.1623, 0.6401], ["O", 0.8941, 0.032, 0.548], ["O", 0.1097, 0.0621, 0.9881], ["Ge", 0.5967, 0.7375, 0.8263], ["O", 0.5265, 0.0814, 0.6614], ["O", 0.8917, 0.3321, 0.9828], ["O", 0.6071, 0.572, 0.9044], ["O", 0.5724, 0.5273, 0.7333], ["O", 0.6555, 0.8363, 0.8558], ["O", 0.8123, 0.2226, 0.8291], ["O", 0.6128, 0.3164, 0.4952], ["O", 0.374, 0.8815, 0.6599], ["O", 0.7548, 0.616, 0.5481], ["O", 0.8002, 0.3471, 0.5437], ["O", 0.1828, 0.5959, 0.7685], ["Ge", 0.551, 0.1749, 0.7673], ["O", 0.4176, 0.1276, 0.7579], ["O", 0.6101, 0.8724, 0.6561], ["Ge", 0.1048, 0.2211, 0.9017], ["O", 0.8192, 0.9525, 0.4733], ["O", 0.6299, 0.0517, 0.8842], ["O", 0.5407, 0.3181, 0.7656], ["O", 0.6866, 0.6861, 0.6203], ["O", 0.6436, 0.1046, 0.7376], ["O", 0.2765, 0.6727, 0.6989], ["O", 0.6559, 0.6104, 0.8326], ["O", 0.3669, 0.8739, 0.9788], ["O", 0.3895, 0.7072, 0.7643], ["O", 0.1146, 0.3657, 0.8954], ["O", 0.6099, 0.7503, 0.7762], ["O", 0.4592, 0.125, 0.5082], ["O", 0.7338, 0.8946, 0.5487], ["O", 0.0106, 0.2344, 0.5347], ["O", 0.8704, 0.8601, 0.8873], ["Ge", 0.3551, 0.7357, 0.6625], ["Ge", 0.4989, 0.9451, 0.6732], ["Ge", 0.616, 0.7287, 0.6597], ["O", 0.018, 0.1697, 0.937], ["O", 0.8114, 0.9133, 0.7445], ["Ge", 0.8566, 0.9159, 0.5198], ["Ge", 0.869, 0.2441, 0.7844], ["O", 0.8626, 0.7574, 0.9657], ["O", 0.039, 0.933, 0.7639], ["O", 0.7189, 0.7279, 0.4817], ["O", 0.1966, 0.352, 0.6904], ["Ge", 0.8328, 0.8621, 0.9356], ["O", 0.8887, 0.9904, 0.954], ["Ge", 0.5912, 0.175, 0.4974], ["O", 0.3631, 0.9225, 0.7941], ["O", 0.9593, 0.7242, 0.7465], ["O", 0.6975, 0.1841, 0.9706], ["Ge", 0.0821, 0.1027, 0.6157]]}, "definitions": "The barrier for holes is the channel's valence edge less the insulator's, and that for electrons is the insulator's conduction edge less the channel's. By our own rule, the glass's valence edge passes over one filled level for every 20 anions, which in oxides usually puts it 0.2 to 0.7 eV under the highest, and with nitrogen can put it further. Its conduction edge passes over up to as many empty levels that are spread over fewer than ten atoms.", "run_times": ["r²SCAN and HSE06 on the channel's crystal in our DFT code (8 atoms): 52 s on 16 vCPUs (AMD EPYC).", "melt, quench and vibrations of the glass with PET-MAD, 6 runs (114 atoms): 2,234 to 2,953 s each on 4 vCPUs (AMD EPYC).", "r²SCAN relaxation of the glass in our DFT code, 6 runs (114 atoms): 148 to 634 s each on 16 vCPUs (AMD EPYC, Intel Xeon).", "levels of the glass in our DFT code, once with HSE06 and twice with dielectric-dependent PBE0, 6 runs (114 atoms): 408 to 4,064 s each on 16 vCPUs (AMD EPYC, Intel Xeon).", "melt and quench of the insulator on the channel with PET-MAD, 10 runs (271 atoms): 873 to 1,873 s each on 16 vCPUs (AMD EPYC, Intel Xeon).", "r²SCAN relaxation of the stack in our DFT code, 10 runs (271 atoms): 337 to 952 s each on 16 vCPUs (AMD EPYC, Intel Xeon)."]}